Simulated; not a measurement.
{"formula": "Ti5In2Al", "space_group": "I4/mmm", "property": "plasma frequency and Fermi velocity", "method": {"name": "r²SCAN", "program": "The DFT code and BoltzTraP2 26.3.1", "known_error": "In our tests on 28 metals, its plasma frequencies missed the measured ones by 13% in the median and were mostly too high, most of all in the magnets Fe and FeSn, at 1.7 and 2.6 times the measured."}, "notes": ["BoltzTraP2 interpolated the bands from 198 irreducible k-points. The sums over the Fermi surface are at 300 K, without spin–orbit coupling. The plasma frequency is Drude's, unscreened. All electrons are taken to have one mean free path λ, which isn't calculated. Correlations that make electrons heavier are left out.", "These are the figures of the magnetic order that is given, and can change much with that order.", "The remaining notes are on the crystal's structure and ground state.", "r²SCAN can give a metal moments that are too large, or that the real one lacks, and can choose the wrong order."], "caution": "The crystal's structure or ground state is in some doubt; see the notes after the results.", "values": {"plasma_frequency_eV": 2.18, "rms_fermi_velocity_1e5_m_per_s": 1.88, "resistivity_times_mean_free_path_1e-16_ohm_m2": 22.3, "lowest_plasma_frequency_eV": 1.3, "highest_plasma_frequency_eV": 2.5, "resistivity_times_mean_free_path_along_best_axis_1e-16_ohm_m2": 17.7, "resistivity_times_mean_free_path_along_worst_axis_1e-16_ohm_m2": 46.5}, "structure": {"cell": {"a": 4.103, "c": 17.107}, "sites": [["Ti", "2a", 0, 0, 0], ["Ti", "8g", 0, 0.5, 0.1174], ["In", "4e", 0, 0, 0.2493], ["Al", "2b", 0, 0, 0.5]], "relaxed_in": "r²SCAN", "starting_structure": "a calculated one from the Alexandria database"}, "ground_state": {"method": "r²SCAN", "program": "dft", "energy_above_hull_meV_per_atom": 11, "magnetic_order": "antiferromagnetic", "kind_of_order_is_decided_in_this_method": false}, "notes_on_the_results": {"notes": ["The plasma frequency is 2.50 eV in the ab plane and 1.30 along c, with a root mean square of 2.18. On their own k-mesh, these sums have 0.92 states per eV and atom at the Fermi level.", "The resistivity times λ is 17.7 × 10⁻¹⁶ Ω m² in the ab plane and 46.5 along c, with a harmonic mean of 22.3.", "The remaining notes are on the crystal's structure and ground state.", "The magnetic order is undecided, since the lowest states are too close to rank with confidence."]}, "run_times": {"this_property": ["r²SCAN single point with band energies, 5 runs (16 atoms, 288 k-points, spin-polarised): from 20 s (bands at 40 k-points) to 65 s (bands at 320 k-points) on 16 vCPUs (AMD EPYC), summing to 3.9 min.", "BoltzTraP2, band interpolation and Boltzmann transport, 3 runs (16 atoms, 24 bands): from 5 s (40 irreducible k-points) to 6 s (90 irreducible k-points) on 4 vCPUs (Intel Xeon), summing to 16 s.", "Together these used 63 vCPU-minutes."]}}